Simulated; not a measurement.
{"formula": "Sr2TiVO6", "space_group": "C2/m", "property": "band gap", "method": {"name": "HSE06, without phonons or spin–orbit coupling", "program": "dft", "known_error": "In our tests on seven magnetic oxides of Ti or V, HSE06's gap was 0.9 to 2.2 eV wider than the measured one."}, "notes": ["Whether the gap is direct is judged in the zone of the magnetic cell, which is twice as large as the crystal's primitive cell and folds its bands.", "HSE06 can hold up moments and open a false gap in a compound that is really a metal, as many with one d electron or a mixed valence are.", "The remaining notes are on the crystal's structure and ground state.", "r²SCAN+U can choose the wrong magnetic order, or give one to a crystal that really has none.", "A U can give moments to a compound with one d electron that really has none, as it does the metal SrVO₃, and VO₂, whose ions really pair.", "With a U, an order of the d orbitals can distort a crystal far more than it really does."], "values": {"band_gap_eV": 1.73, "gap_type": "indirect", "least_direct_gap_eV": 1.9, "sizes_of_the_largest_moments_within_atomic_spheres_μB": {"V": 0.77}}, "structure": {"cell": {"a": 9.515, "b": 5.499, "c": 5.451, "beta": 124.85}, "sites": [["Sr", "4i", 0.2503, 0, 0.7503], ["Ti", "2a", 0, 0, 0], ["V", "2d", 0, 0.5, 0.5], ["O", "4i", 0.2493, 0, 0.2552], ["O", "8j", 0.0031, 0.2519, 0.749]], "relaxed_in": "r²SCAN+U (U = 1.4 eV on Ti and 1 eV on V)", "starting_structure": "a calculated one from the Alexandria database"}, "ground_state": {"method": "r²SCAN+U", "program": "dft", "energy_above_hull_meV_per_atom": 9, "band_gap_eV": 0.39, "magnetic_order": "antiferromagnetic"}, "notes_on_the_results": {"notes": ["The remaining notes are on the crystal's structure and ground state.", "The crystal's structure is within 0.1 Å of space group Fm-3m.", "The crystal's relaxation began in space group Fm-3m with 10 atoms in the primitive cell, and didn't keep that symmetry."]}, "run_times": {"this_property": ["HSE06 single point (20 atoms, 32 k-points, spin-polarised): 89 s on 16 vCPUs (AMD EPYC)."]}}